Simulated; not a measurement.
{"formula": "K3SmAs2S8", "space_group": "C2/c", "property": "relaxed structure and ground state", "method": {"name": "r²SCAN-L", "program": "VASP 6.6.1", "in_general": "The crystal is relaxed with density functional theory in VASP, a plane-wave PAW code, using r²SCAN-L, a meta-GGA functional that takes the density's Laplacian in place of the orbitals' kinetic energy, with spin. DFT starts from a learned potential's guess (PET-MAD or PET-OMat) where that lies near the starting structure, and from the starting structure too where the guess goes far. A few collinear magnetic orders are tried wherever a moment survives, and the relaxation keeps the starting symmetry unless such an order lowers it. All this is at 0 K, for perfectly ordered crystals, without zero-point energy, spin–orbit coupling, a Hubbard U or long-range dispersion forces. VASP gives the energies, forces and stresses, and our own optimiser moves the atoms and the cell, with the stress corrected for the finite cutoff. With moments it converges badly in VASP at these settings. In our tests on 16 small magnets a tenth of its runs failed, and only four crystals had a result after four or more hours on 16 CPUs. Four elements that it doesn't take here converged in it to energies that seem too low by over 0.1 eV per atom, and a compound could do the same.", "caveats": ["Sm's empty 4f level may really lie below the conduction band, and narrow the gap.", "Holding 4f in the core can leave false steps in formation energy against La and Lu, which keep it in the valence. We haven't measured them in r²SCAN-L. A frozen 4f shell overstates the lanthanides' contraction. In our r²SCAN tests against measured cells, insulators' volumes were typically 2% too large with Pr or Nd and 1 to 2% too small with Dy to Tm, against 0.5% too large with Y, La or Lu.", "In our tests this functional took one or more elements, which it isn't run on, to energies that seem too low by over 0.1 eV per atom. A compound could do the same.", "Our PAW files hold the 4f electrons of Sm in the core, as those of a trivalent ion, so its 4f moments and levels are left out unless a method treats that shell by name."]}, "notes": ["Sm is calculated as trivalent, with its 4f electrons held in the core, so their moment and levels are left out."], "structure": {"cell": {"a": 10.42, "b": 18.955, "c": 8.848, "beta": 116.86}, "sites": [["K", "4a", 0, 0, 0], ["K", "4e", 0, 0.2404, 0.25], ["K", "4e", 0, 0.4962, 0.25], ["Sm", "4e", 0, 0.743, 0.25], ["As", "8f", 0.2191, 0.3769, 0.104], ["S", "8f", 0.0123, 0.357, 0.519], ["S", "8f", 0.1826, 0.1767, 0.6513], ["S", "8f", 0.2007, 0.1725, 0.0605], ["S", "8f", 0.2454, 0.0117, 0.872]], "relaxed_in": "r²SCAN-L", "starting_structure": "a measured one from the Crystallography Open Database", "before_relaxation": {"space_group": "C2/c", "cell": {"a": 10.374, "b": 18.823, "c": 8.848, "beta": 117.01}, "sites": [["K", "4a", 0, 0, 0], ["K", "4e", 0, 0.2362, 0.25], ["K", "4e", 0, 0.495, 0.25], ["Sm", "4e", 0, 0.743, 0.25], ["As", "8f", 0.218, 0.3769, 0.104], ["S", "8f", 0.0129, 0.3562, 0.5177], ["S", "8f", 0.1835, 0.1768, 0.6524], ["S", "8f", 0.2008, 0.1718, 0.0593], ["S", "8f", 0.2461, 0.0115, 0.8716]]}}, "values": {"volume_Å3_per_atom": 27.84, "density_g_per_cm3": 2.87, "formation_energy_eV_per_atom": -1.043, "band_gap_eV": 1.87, "least_direct_gap_eV": 2.0, "magnetic_order_without_4f_moments": "none"}, "measured": ["Measured at 220 K: a = 10.374 Å, b = 18.823 Å, c = 8.848 Å and β = 117.01° (Wu et al., Inorganic Chemistry, 2006; COD 4332844). The relaxed volume is 1.3% larger. In the measured cell, the relaxed fractional coordinates put every atom within 0.08 Å of its measured place."], "notes_on_the_results": {"notes": ["Relaxed K₃SmAs₂S₈: space group C2/c, 28 atoms in the primitive cell, 27.84 Å³ per atom, 2.87 g/cm³", "Neighbours: K1 has 8 S (2 at 3.13, 2 at 3.24 and 4 at 3.79 Å). K2 and K3 have 8 S at 3.21 to 3.52 Å. Sm has 8 S at 2.83 to 3.10 Å. As has 4 S (1 at 2.14, 2 at 2.18 and 1 at 2.19 Å) [AsS₄ tetrahedron, angles 105 to 113°]. S1 and S2 have 1 As at 2.18 Å, 1 Sm at 2.83 to 2.86 Å and 3 K at 3.21 to 3.79 Å. S3 has 1 As at 2.19 Å, 2 Sm at 3.05 and 3.10 Å and 2 K at 3.46 and 3.79 Å. S4 has 1 As at 2.14 Å and 4 K at 3.13 to 3.29 Å. The shortest K–As distance is 3.79 Å.", "DFT ends in this structure both from the starting structure and from a learned potential's guess.", "Formation energy: −1.043 eV per atom, from bcc K (space group Im-3m), rhombohedral Sm (space group R-3m), grey As (space group R-3m) and orthorhombic S₈ (space group Fddd).", "Holding 4f in the core can leave false steps in formation energy against La and Lu, which keep it in the valence. We haven't measured them in r²SCAN-L. A frozen 4f shell overstates the lanthanides' contraction. In our r²SCAN tests against measured cells, insulators' volumes were typically 2% too large with Pr or Nd and 1 to 2% too small with Dy to Tm, against 0.5% too large with Y, La or Lu. Sm's empty 4f level may really lie below the conduction band, and narrow the gap.", "Magnetism: no moments survive from a start with parallel spins. Sm's 4f moment is left out, since its 4f electrons are held in the core.", "Band gap (r²SCAN-L): 1.87 eV, indirect, from the zone-boundary point k = (0, 1, 0) to Γ. The least direct gap is 2.00 eV, at the zone-boundary point k = (0, 1, 0). Here k is in the reciprocal axes of the conventional cell."]}, "run_times": {"this_calculation": ["The learned potential PET-OMat, first guess at the structure, which DFT may not use (28 atoms): 13 s on 4 vCPUs (AMD EPYC).", "VASP, r²SCAN-L single point, 3 runs (28 atoms): from 6.0 min (6 k-points, spin-polarised, light settings) to 17 min (36 k-points) on 16 vCPUs (AMD EPYC), summing to 35 min.", "The learned potential PET-OMat, finite-difference Hessian to precondition DFT's relaxation, 2 runs (28 atoms): 15 to 18 s each on 4 vCPUs (AMD EPYC).", "VASP, r²SCAN-L relaxation, 2 runs (28 atoms): 8.9 min (4 k-points, 3 steps) and 33 min (6 k-points, 4 steps) on 16 vCPUs (AMD EPYC).", "VASP, r²SCAN-L single point with band energies (28 atoms, 16 k-points, bands at 55 k-points): 25 min on 16 vCPUs (AMD EPYC).", "Together these used 27 vCPU-hours."]}}